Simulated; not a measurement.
{"formula": "Ba2Ti6O13", "space_group": "C2/m", "property": "surface energy and band edges", "of": {"face": "(1 0 0)", "termination": "half a plane of O, with Ba at 0.76 Å beneath it as cut"}, "method": {"name": "r²SCAN+U (U = 1.4 eV on Ti) on a slab, with HSE06 for the band edges that are marked so", "program": "dft", "known_error": "Magnets with a gap are untested, and on ten faces of other crystals ionisation energies were on average 0.8 eV too low in r²SCAN and 0.4 eV off in HSE06, and up to 1.7 and 1.1 too low. No slab in those tests had a U."}, "notes": ["The slab was started in the crystal's magnetic order, and no other was tried at the face.", "The moments are sizes, for each element's outermost atoms, however deep those lie. Each is within a sphere whose radius is about 0.4 of its atom's shortest bond, so a change in that bond at the face changes the value by that alone.", "The cut leaves half of one plane on each side, and a face that ends in a whole plane can have very different values.", "The cut breaks 22.3 Ba–O (2.73 to 3.02 Å) and 2.8 Ti–O (1.92 Å) bonds per nm², for the two new faces together.", "With a U, the d or f electrons at a face may have several states, and no other was sought.", "The slab is bare and stoichiometric. A learned potential (PET-OMat) chose its cut and starting positions, from which r²SCAN+U relaxed it, with its middle held. A reconstruction may have been missed.", "The remaining notes are on the crystal's structure and ground state.", "A non-collinear magnetic order, of which none was calculated, may be lower.", "r²SCAN+U can choose the wrong magnetic order, or give one to a crystal that really has none.", "A U can give moments to a compound with one d electron that really has none, as it does the metal SrVO₃, and VO₂, whose ions really pair."], "caution": "Some of these results are doubtful; see the notes after them.", "values": {"surface_energy_J_per_m2": 0.94, "ionisation_energy_eV": 2.94, "electron_affinity_eV": 2.15, "ionisation_energy_hse06_eV": 3.33, "electron_affinity_hse06_eV": 1.95, "gap_at_face_eV": 0.79, "tensile_surface_stress_averaged_over_directions_N_per_m": 0.1, "outer_atoms_move_out_from_slab_middle_A": {"O": -0.15}, "moment_within_spheres_of_topmost_atoms_μB": {"Ti": 0.01}, "their_moment_within_spheres_in_the_crystal_μB": {"Ti": 0.0}}, "structure": {"cell": {"a": 15.177, "b": 3.954, "c": 9.086, "beta": 98.39}, "sites": [["Ba", "4i", 0.4491, 0, 0.2246], ["Ti", "4i", 0.1206, 0, 0.0991], ["Ti", "4i", 0.1688, 0, 0.4435], ["Ti", "4i", 0.2472, 0, 0.7787], ["O", "2a", 0, 0, 0], ["O", "4i", 0.0709, 0, 0.3011], ["O", "4i", 0.13, 0, 0.6202], ["O", "4i", 0.1697, 0, 0.9201], ["O", "4i", 0.2357, 0, 0.2461], ["O", "4i", 0.2996, 0, 0.57], ["O", "4i", 0.3754, 0, 0.8896]], "relaxed_in": "r²SCAN+U (U = 1.4 eV on Ti)", "starting_structure": "a calculated one from the Materials Project", "slab": {"atoms": 126, "thickness_A": 22.5, "surface_cell": {"a": 7.91, "b": 9.91, "gamma": 66.5}}}, "ground_state": {"method": "r²SCAN+U", "program": "dft", "energy_above_hull_meV_per_atom": 0, "magnetic_order": "antiferromagnetic"}, "notes_on_the_results": {"notes": ["Another cut of this face gives 1.0 J/m², as the mean of its two sides.", "Another cut of this face, which the learned potential puts about as low or lower, wasn't calculated to the end or failed a check."]}, "run_times": {"this_property": ["The learned potential PET-OMat, first guess at the structure, which DFT may not use (42 atoms): 12 s on 4 vCPUs (AMD EPYC).", "The learned potential PET-OMat, screening and relaxations of candidate slabs, 4 runs: from 84 s (at most 96 atoms, 1 face) to 7.5 min (at most 200 atoms, 6 faces) on 16 vCPUs, summing to 15 min.", "r²SCAN+U relaxation in a fixed cell, 4 runs (84 atoms, spin-polarised, cell with vacuum): from 32 min (6 k-points, 13 steps) to 95 min (9 k-points, 9 steps) on 16 vCPUs (AMD EPYC), summing to 4.4 h.", "r²SCAN+U relaxation in a fixed cell, 8 runs (spin-polarised, cell with vacuum): from 15 min (126 atoms, 9 k-points, 5 steps) to 4.2 h (126 atoms, 20 k-points, 8 steps) on 32 vCPUs, summing to 17 h.", "r²SCAN+U single point, 10 runs (spin-polarised): from 1.7 min (42 atoms, 4×4×4 k-mesh) to 22 min (84 atoms, 9 k-points, cell with vacuum) on 16 vCPUs, summing to 90 min.", "r²SCAN+U single point, 16 runs (spin-polarised): from 6.7 min (42 atoms, 392 k-points) to 8.4 h (126 atoms, 49 k-points, cell with vacuum) on 32 vCPUs, summing to 26 h.", "r²SCAN+U single point with band energies, 4 runs (126 atoms, spin-polarised, cell with vacuum): from 15 min (12 k-points, bands at 17 k-points) to 2.2 h (42 k-points, bands at 17 k-points) on 32 vCPUs, summing to 3.5 h.", "r²SCAN+U single point with band energies, 2 runs (42 atoms, bands at 1 k-point, spin-polarised): 54 s (18 k-points) and 2.0 min (45 k-points) on 16 vCPUs.", "HSE06 single point with band energies (42 atoms, 18 k-points, bands at 6 k-points, spin-polarised): 21 min on 32 vCPUs (AMD EPYC).", "HSE06 single point, 3 runs (84 atoms, spin-polarised, cell with vacuum): from 3.0 h (6 k-points) to 3.5 h (9 k-points) on 32 vCPUs, summing to 9.4 h.", "r²SCAN+U relaxation in a fixed cell, with its SCF unconverged (84 atoms, 9 k-points, spin-polarised, cell with vacuum): 19 min on 16 vCPUs (AMD EPYC).", "HSE06 single point, with its SCF unconverged, 2 runs (84 atoms, 9 k-points, spin-polarised, cell with vacuum): 20 to 74 min each on 32 vCPUs (AMD EPYC).", "r²SCAN+U single point, with its SCF unconverged, 4 runs (126 atoms, spin-polarised, cell with vacuum): from 60 min to 4.5 h (both of those: 16 k-points) on 32 vCPUs, summing to 13 h.", "r²SCAN+U single point, out of memory, 2 runs (126 atoms, spin-polarised, cell with vacuum): 21 s (42 k-points) and 21 s (49 k-points) on 32 vCPUs (AMD EPYC).", "HSE06 single point, unfinished (84 atoms, 9 k-points, spin-polarised, cell with vacuum): 20 h on 32 vCPUs (AMD EPYC).", "Together these used 3011 vCPU-hours.", "These runs were for 5 cuts of its faces together."]}}